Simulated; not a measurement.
{"formula": "C12H20ClN5", "space_group": "P-1", "property": "band gap", "method": {"name": "HSE06, without phonons or spin–orbit coupling, but for the values that name the coupling", "program": "dft", "known_error": "In our tests on crystals of molecules or rare-gas atoms, HSE06's gap was 2 to 4.6 eV narrower than our G₀W₀'s and 3.8 narrower than one measured band gap, though 0.3 above one edge of absorption."}, "notes": ["Coordinates of k are in the reciprocal axes of the conventional cell."], "structure": {"cell": {"a": 8.603, "b": 8.722, "c": 9.182, "alpha": 90.54, "beta": 110.04, "gamma": 94.83}, "sites": [["C", "2i", 0.0232, 0.138, 0.2204], ["C", "2i", 0.0651, 0.0231, 0.8281], ["C", "2i", 0.0602, 0.272, 0.4684], ["C", "2i", 0.0909, 0.3849, 0.6956], ["C", "2i", 0.219, 0.7802, 0.7276], ["C", "2i", 0.253, 0.0181, 0.8951], ["C", "2i", 0.3127, 0.9386, 0.778], ["C", "2i", 0.317, 0.3333, 0.6463], ["C", "2i", 0.3492, 0.8622, 0.3569], ["C", "2i", 0.378, 0.4148, 0.1723], ["C", "2i", 0.4123, 0.5871, 0.1592], ["C", "2i", 0.4312, 0.7147, 0.4094], ["H", "2i", -0.0002, 0.2104, 0.119], ["H", "2i", 0.0188, 0.0765, 0.9114], ["H", "2i", 0.0323, 0.0931, 0.7256], ["H", "2i", 0.1568, 0.1355, 0.2748], ["H", "2i", 0.248, 0.7052, 0.8271], ["H", "2i", 0.2523, 0.7249, 0.6373], ["H", "2i", 0.2852, 0.9537, 1.0021], ["H", "2i", 0.2587, 0.8473, 0.2394], ["H", "2i", 0.2926, 0.009, 0.6761], ["H", "2i", 0.3152, 0.1344, 0.9261], ["H", "2i", 0.2822, 0.8934, 0.4328], ["H", "2i", 0.296, 0.3642, 0.0604], ["H", "2i", 0.296, 0.6414, 0.1215], ["H", "2i", 0.3184, 0.3912, 0.2584], ["H", "2i", 0.3369, 0.6226, 0.4107], ["H", "2i", 0.4458, 0.9255, 0.8272], ["H", "2i", 0.4416, 0.957, 0.3599], ["H", "2i", 0.473, 0.6094, 0.0741], ["H", "2i", 0.4941, 0.3603, 0.2061], ["H", "2i", 0.4777, 0.2686, 0.4741], ["N", "2i", 0.0155, 0.6689, 0.4381], ["N", "2i", 0.04, 0.7905, 0.67], ["N", "2i", 0.2248, 0.2698, 0.5066], ["N", "2i", 0.2534, 0.3939, 0.7491], ["N", "2i", 0.4835, 0.3373, 0.6925], ["Cl", "2i", 0.0007, 0.4527, 0.8261]], "relaxed_in": "r²SCAN+rVV10", "starting_structure": "a measured one from the Crystallography Open Database"}, "values": {"band_gap_eV": 4.93, "gap_type": "direct", "valence_top_at": "zone-boundary point k = (0.5, 0, −0.5)", "conduction_bottom_at": "zone-boundary point k = (0.5, 0, −0.5)", "least_direct_gap_eV": 4.93, "band_gap_with_spin_orbit_eV": 4.93}, "ground_state": {"method": "r²SCAN+rVV10", "program": "dft", "energy_above_hull_meV_per_atom": 157, "band_gap_eV": 4.0, "magnetic_order": "none"}, "notes_on_the_results": {"notes": ["The valence bands are as high at a point near k = (−0.26, 0.17, 0.32), to within 0.01 eV.", "Spin–orbit coupling doesn't change the gap in r²SCAN on this structure, and so is taken not to change HSE06's.", "The remaining notes are on the crystal's structure and ground state.", "Its volume ends 5% smaller than in the measured structure from which it began. The calculation leaves out thermal and zero-point expansion."]}, "run_times": {"this_property": ["HSE06 single point with band energies (76 atoms, 12 k-points, bands at 10 k-points): 44 s on 32 vCPUs (Intel Xeon).", "r²SCAN single point, 2 runs (76 atoms): 7 s (18 k-points) and 35 s (75 k-points) on 16 vCPUs.", "r²SCAN single point with band energies, 2 runs (76 atoms, 18 k-points): 16 s (bands at 60 k-points) and 40 s (bands at 78 k-points) on 16 vCPUs.", "r²SCAN+SOC single point with band energies (76 atoms, 18 k-points, with a search for the band edges over many further k-points): 24 s on 16 vCPUs (AMD EPYC).", "Together these used 56 vCPU-minutes.", "Of these, the runs added for a study of the band edges with spin–orbit coupling (methods run: r²SCAN, r²SCAN+SOC) used 33 vCPU-minutes.", "A calculation may also rest on runs that weren't added for it."]}}